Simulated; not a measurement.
{"formula": "SrPdBi", "space_group": "Pnma", "property": "electric field gradients and quadrupole couplings", "method": {"name": "r²SCAN+rVV10", "program": "our DFT code", "known_error": "In our tests on 74 crystals, 83 quadrupole couplings of various elements lay typically 10% from the measured ones, and within 25% four times in five, though small ones can be far off."}, "notes": ["The gradients are for atoms at rest. Vzz is the tensor's principal value of largest size. A coupling is the size of eQVzz/h, for the isotope's tabulated quadrupole moment Q (Stone, IAEA, INDC(NDS)-0833, 2021, and for Bi arXiv:2503.19488). The gradients are calculated with harder PAW data than usual, which can change the gradients at elements other than Bi by about a tenth.", "Spin–orbit coupling is left out, which can move the gradients at and beside Bi. In our tests it moved some heavy elements' by next to nothing, and Bi's in Bi₂Se₃ by over half.", "The gradient at Pd is what is left of large parts that cancel. In our repeats of gradients over 0.3 × 10²¹ V/m² that passed our other checks, our DFT code's and VASP's sizes differed by over a quarter at 3 of 36 sites of Pd and 12 of 55 of Pt."], "caution": "Some of these results are doubtful; see the notes after them.", "values": {"sites": {"Sr": {"Vzz_1e21_V_per_m2": 0.87, "asymmetry": 0.19, "isotope": "87Sr", "quadrupole_coupling_size_MHz": 6.38, "highest_NQR_line_MHz": 1.06}, "Pd": {"Vzz_1e21_V_per_m2": 3.39, "asymmetry": 0.37, "isotope": "105Pd", "quadrupole_coupling_size_MHz": 54.0, "highest_NQR_line_MHz": 15.8}, "Bi": {"Vzz_1e21_V_per_m2": 25.3, "asymmetry": 0.27, "Vzz_axis": "at 74° to its shortest bond (to Pd)", "isotope": "209Bi", "quadrupole_coupling_size_MHz": 258, "highest_NQR_line_MHz": 42.8}}}, "structure": {"cell": {"a": 7.855, "b": 4.838, "c": 8.201}, "sites": [["Sr", "4c", 0.0098, 0.25, 0.1997], ["Pd", "4c", 0.3126, 0.25, 0.9181], ["Bi", "4c", 0.19, 0.25, 0.5915]], "relaxed_in": "r²SCAN+rVV10", "starting_structure": "a calculated one from the Open Quantum Materials Database"}, "ground_state": {"method": "r²SCAN+rVV10", "program": "our DFT code", "energy_above_hull_meV_per_atom": 0, "magnetic_order": "none"}, "notes_on_the_results": {"notes": ["By Löwdin's projections, Bi's p orbital along the axis of Vzz holds 1.13 electrons, and the two across it 1.22 each on average. These counts move charge from anions to cations, so they compare only between sites with like neighbours, and to about 0.03 electron. In our tests an imbalance of under 0.2 electron followed the gradient poorly.", "At Sr and Pd, a coarser mesh of k-points may change the gradient by up to a quarter, or by 0.04 × 10²¹ V/m² where it is small.", "The remaining notes are on the crystal's structure and ground state.", "Learned potentials relaxed some other structures of this formula and put them higher, and DFT didn't calculate them, so one may still be lower."]}, "run_times": {"this_property": ["Our DFT code, r²SCAN+rVV10 single point with electric field gradients, 2 runs (12 atoms, 800 eV cutoff): 30 s (300 k-points) and 62 s (600 k-points) on 16 vCPUs (AMD EPYC).", "Our DFT code, r²SCAN+rVV10 single point (12 atoms, 300 k-points): 21 s on 16 vCPUs (AMD EPYC).", "Together these used 30 vCPU-minutes."]}}